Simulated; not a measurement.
{"formula": "Sr3Mg2Sn9", "space_group": "Immm", "property": "plasma frequency and Fermi velocity", "method": {"name": "r²SCAN", "program": "The DFT code and BoltzTraP2 26.3.1", "known_error": "In our tests on 28 metals, its plasma frequencies missed the measured ones by 13% in the median and were mostly too high, most of all in the magnets Fe and FeSn, at 1.7 and 2.6 times the measured."}, "notes": ["BoltzTraP2 interpolated the bands from 13225 irreducible k-points. The sums over the Fermi surface are at 300 K, without spin–orbit coupling. The plasma frequency is Drude's, unscreened. All electrons are taken to have one mean free path λ, which isn't calculated. Correlations that make electrons heavier are left out.", "The remaining notes are on the crystal's structure and ground state.", "r²SCAN puts grey tin, the reference for Sn, about 0.1 eV per atom too far below white tin, the metal (against the real difference in Mehl et al., arXiv:2010.07168). So a metal's formation energy can be about 0.1 eV too high for each Sn atom, as our fit to measured intermetallics also finds, with a wide scatter. That changes its energy above the hull only where elemental Sn is a competing phase."], "structure": {"cell": {"a": 4.53, "b": 12.254, "c": 14.774}, "sites": [["Sr", "2a", 0, 0, 0], ["Sr", "4i", 0, 0, 0.3074], ["Mg", "4h", 0, 0.1989, 0.5], ["Sn", "2d", 0.5, 0, 0.5], ["Sn", "8l", 0, 0.2937, 0.14], ["Sn", "8l", 0, 0.369, 0.3469]], "relaxed_in": "r²SCAN", "starting_structure": "a calculated one from the Alexandria database"}, "values": {"plasma_frequency_eV": 3.86, "rms_fermi_velocity_1e5_m_per_s": 6.15, "resistivity_times_mean_free_path_1e-16_ohm_m2": 22.1, "lowest_plasma_frequency_eV": 3.42, "highest_plasma_frequency_eV": 4.43, "resistivity_times_mean_free_path_along_best_axis_1e-16_ohm_m2": 18.7, "resistivity_times_mean_free_path_along_worst_axis_1e-16_ohm_m2": 25.9}, "ground_state": {"method": "r²SCAN", "program": "dft", "energy_above_hull_meV_per_atom": 117, "magnetic_order": "none"}, "notes_on_the_results": {"notes": ["The plasma frequency is 4.43 eV along c, 3.64 along b and 3.42 along a, with a root mean square of 3.86. On their own k-mesh, these sums have 0.44 states per eV and atom at the Fermi level.", "The resistivity times λ is 18.7 × 10⁻¹⁶ Ω m² along c, 22.8 along b and 25.9 along a, with a harmonic mean of 22.1."]}, "run_times": {"this_property": ["r²SCAN single point with band energies, 21 runs (14 atoms, 135 k-points): from 13 s (bands at 44 k-points) to 2.3 min (bands at 1,889 k-points) on 16 vCPUs (AMD EPYC), summing to 26 min.", "BoltzTraP2, band interpolation and Boltzmann transport, 5 runs (14 atoms): from 3 s (6 bands, 44 irreducible k-points) to 16 s (8 bands, 1,642 irreducible k-points) on 4 vCPUs (Intel Xeon), summing to 37 s.", "BoltzTraP2, band interpolation and Boltzmann transport, 2 runs (14 atoms, 8 bands): 64 s (4,445 irreducible k-points) and 10 min (13,225 irreducible k-points) on 32 vCPUs.", "Together these used 13 vCPU-hours."]}}